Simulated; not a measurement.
{"step": "Hf(N(CH3)2)N* + H* → HfN* + HN(CH3)2*", "face": "HfN(100)", "about": "Part of a network of reactions for the thermal atomic layer deposition of HfN on itself. The slab was cut from the crystal at rev-vdW-DF2's lattice (a = 4.529 Å), and is 6.9 Å thick, with its lowest 50% of atoms held and Hf and N outermost. In rev-vdW-DF2 it had the lowest surface energy of 6 endings with the film's own formula, of 6 low-index faces that aren't polar, each in its smallest cell. In rev-vdW-DF2's tests of this slab with Cl, CO and an adatom, a finer k-mesh than the energies' moved an energy of adsorption by up to 0.02 eV (1.1%), a wider cell (where the site was the same) by 0.01 eV (0.6%), and more held layers by 0.07 eV (3.0%), where the percentages are of those energies' mean size. Its low work function can bring the program's warning of density in the vacuum, but 7.5 Å more vacuum moved the energies of NH₃, NH₂ and Br by at most 0.001 eV (0.1% of their binding). Vibrations are taken on a rigid slab, so by the reduced mass the stretch of a bond to one of its N, other than H's, can be a quarter or more too low.", "method": "Plane-wave PAW DFT in our DFT code. rev-vdW-DF2 made the structures and vibrations, from starts that learned potentials proposed, and r²SCAN+rVV10, optB88-vdW and RPBE are single points on those structures. optB88-vdW is close kin to rev-vdW-DF2, so their agreement shows little, and RPBE has no dispersion, so it binds large fragments too weakly. A star marks what is adsorbed. Each fragment is alone in its cell on a clean face, where a film that grows is crowded and rough. Energies are electronic, with no zero-point energy unless they say so. The slab is Hf40N40, with its lowest 40 atoms held, in a cell of 1.03 nm² by 25 Å, with a dipole correction. Its k-mesh is 2×2 shifted for structures and 3×3 for energies, which are extrapolated from a Gaussian smearing of 0.2 eV. Each energy had a search for lower electronic states. rev-vdW-DF2's also tested for a magnet, and the other methods have spin only where it found one. Wavenumbers are with the slab held still, so by the reduced mass the stretch of a bond to one of its atoms is too low, by up to about half where that atom is much the lighter. Reactants and products are each at their lowest found, and apart, from runs that aren't among those timed here. Atoms count as bonded within 1.22 times the sum of their covalent radii plus 0.1 Å, and hollows of different stacking aren't told apart.", "search": "The learned potential PET-MAD began 18 scans and 40 guesses with the bonds half made, and refined the lowest, which it also tried at 24 other places. Another learned potential climbed from 32 copies of the lowest tops. DFT tried 3 of the lowest paths, and a lower one may exist. Moves between sites and conformers are taken to be faster than the step. One calculator jumped between all these structures, which is the likely cause of any warning on its trajectory's energy.", "known_errors": ["Against 15 barriers of small molecules on Ru, Rh, Ir and NiAl, derived from measurements (three are those of functionals that match molecular beams, one of them RPBE), the mean absolute error was 0.41 eV (46% of the mean size) in rev-vdW-DF2, 0.50 (55%) in r²SCAN+rVV10, 0.35 (39%) in optB88-vdW and 0.16 (18%) in RPBE. On average rev-vdW-DF2 put the 7 from the gas 0.56 eV (77%) too low, the 5 splittings on the surface 0.29 eV (31%) too low and the 3 recombinations 0.28 eV (22%) too high. In rev-vdW-DF2, 29 differences between them of over 0.2 eV (0.87 on average) were 58% off, and 86% had the right sign. So rev-vdW-DF2 missed our pass mark (0.2 eV and 25%, with differences under 50% off and 85% right in sign). RPBE met it. Trends between faces are barely tested. No measured case had a halogen, a precursor or a large ligand, or was on Mo or a silicide.", "In all 26 whole reactions that were checked against tabulated enthalpies (of metal halides, carbonyls and RuO₄), all four methods put the way from the gaseous precursor to the film too far uphill, by a mean 1.6 to 1.9 eV a molecule (47% to 57% of the mean size). Their spread doesn't show this error, and how it's shared among the steps is unknown.", "A random 162 steps were searched again on PET-MAD alone, about three times as hard and from another seed. In rev-vdW-DF2 its top was over 0.1 eV lower (about 14% of a typical barrier) in 24, and that much higher in 11. Only 10 of the lower ones were converged saddles that lead to the products, and those were at most 0.5 eV lower.", "As a test of the program alone, VASP made r²SCAN+rVV10 single points on the same structures for 1099 steps of smaller fragments without spin. Its barriers differed from our DFT code's by a mean 0.004 eV (0.6% of their mean size), and by at most 0.03."], "outcome": "The top is a saddle that was converged on DFT's forces, with a negative curvature along its mode. DFT relaxations from its two sides gave the structures before and after it. Those could stop at 0.05 eV/Å, so either may be a shelf and no true minimum. It's the highest point of a path of several stages, not all of which DFT followed.", "top_above_the_reactants_eV": {"rev-vdW-DF2": 1.73, "r²SCAN+rVV10": 2.07, "optB88-vdW": 1.88, "RPBE": 1.62, "range": "0.45 eV, 25% of their mean size (0.34 eV without RPBE)"}, "reaction_energy_eV": {"rev-vdW-DF2": 1.07, "r²SCAN+rVV10": 1.4, "optB88-vdW": 1.18, "RPBE": 0.99, "range": "0.41 eV, 35% of their mean size (0.33 eV without RPBE)", "signs": "agree"}, "rates": {"about": "By transition-state theory, at kT/h over the highest in free energy of the top and the two sides, with no tunnelling, diffusion or count of equivalent paths. Where two fragments meet, a constant is per site, and is to be multiplied by both coverages. The adsorbate's atoms vibrate harmonically on a rigid slab, with imaginary modes and those under 50 cm⁻¹ raised to that, which understates the entropy of what is loosely bound.", "°C": [200, 300, 400], "forward": {"rev-vdW-DF2_zero_point_change_to_the_top_eV": 0.17, "rev-vdW-DF2_prefactor_over_the_top_at_300_°C_per_s": "4.9e+13", "log10_rate_constant_per_s": {"rev-vdW-DF2": [-6.6, -3.0, -0.5], "r²SCAN+rVV10": [-10.2, -6.0, -3.1], "optB88-vdW": [-8.1, -4.3, -1.6], "RPBE": [-5.4, -2.1, 0.3], "range": [4.8, 3.9, 3.4], "range_without_RPBE": [3.6, 3.0, 2.6]}}, "backward": {"rev-vdW-DF2_zero_point_change_to_the_top_eV": -0.03, "rev-vdW-DF2_prefactor_over_the_top_at_300_°C_per_s": "7.8e+12", "log10_rate_constant_per_s": {"rev-vdW-DF2": [6.1, 7.3, 8.2], "r²SCAN+rVV10": [6.0, 7.3, 8.1], "optB88-vdW": [5.8, 7.0, 7.9], "RPBE": [6.4, 7.6, 8.4], "range": [0.6, 0.6, 0.5], "range_without_RPBE": [0.3, 0.3, 0.3]}}}, "in_rev-vdW-DF2": {"apart": {"Hf(N(CH3)2)N*": "Hf to 4 Hf and 1 N; N to 1 Hf (×2)", "H*": "H to 1 Hf", "HfN*": "Hf to 4 Hf and 1 N; N to 1 Hf", "HN(CH3)2*": "N to 1 Hf"}, "along_the_path": {"before": {"eV_against_the_top_on_the_structures_mesh": -0.72, "parting_Hf1–N6_Å": 2.37, "forming_N6–H12_Å": 1.03, "bonded": "Hf to 4 Hf and 1 N; N to 1 Hf"}, "top": {"eV_against_the_top_on_the_structures_mesh": 0.0, "parting_Hf1–N6_Å": 2.65, "forming_N6–H12_Å": 1.04, "bonded": "Hf to 4 Hf and 1 N; N to 1 Hf (×2)"}, "after": {"eV_against_the_top_on_the_structures_mesh": -0.29, "parting_Hf1–N6_Å": 3.53, "forming_N6–H12_Å": 1.03, "bonded": "Hf to 4 Hf and 1 N; N to 1 Hf (×2)"}}, "at_the_top": {"bonds_to_the_slab_Å": {"Hf1–N(s)": [2.12], "Hf1–Hf(s)": [2.98, 3.17, 3.18, 3.25], "N6–Hf(s)": [2.82], "N11–Hf(s)": [2.02]}, "own_bonds_Å": {"Hf1–N6": 2.65, "C2–N6": 1.48, "N6–C7": 1.48, "Hf1–N11": 1.87}, "bader_charge_e": -0.3, "bader_charges_e": {"Hf1": 1.2, "C2": 0.28, "N6": -1.06, "C7": 0.29, "N11": -1.42}, "work_function_eV": {"clean": 2.87, "with_it": 2.8}, "d_band_centre_of_the_bonded_atoms_when_clean_eV": 1.44, "largest_move_of_a_slab_atom_Å": 0.32, "wavenumbers_cm-1": "93i 51 58 75 100 101 130 155 177 189 207 274 389 572 749 851 991 1014 1044 1098 1178 1251 1374 1391 1408 1413 1430 1435 1451 2884 2912 2949 2998 3004 3020 3113", "structure_Å": "Hf1 0.00 0.00 2.10; C2 2.83 0.09 3.56; H3 3.66 -0.22 4.21; H4 3.14 0.94 2.93; H5 2.00 0.42 4.21; N6 2.37 -1.02 2.69; C7 2.07 -2.25 3.45; H8 1.25 -2.06 4.15; H9 1.72 -3.02 2.75; H10 2.96 -2.61 4.01; N11 -0.88 -1.65 2.15; H12 3.18 -1.25 2.07; Hf(s) -2.06 1.16 -0.02; Hf(s) -1.07 -2.01 0.17; Hf(s) 2.07 -0.94 -0.11; Hf(s) 1.02 2.18 -0.08; N(s) 0.00 0.06 -0.01"}}, "run_times": ["a search for a fragment's poses with the learned potential PET-MAD (91 atoms): 618 s on 16 vCPUs (AMD EPYC).", "a search for a step's saddles with the learned potential PET-MAD (92 atoms): 2,685 s on 16 vCPUs (Intel Xeon).", "rev-vdW-DF2 search for a saddle and its ends in our DFT code, with the learned potential PET-MAD choosing the steps, 2 runs (92 atoms): 798 to 1,088 s each on 16 vCPUs (Intel Xeon).", "rev-vdW-DF2 relaxation of a slab in our DFT code (80 atoms): 41 s on 16 vCPUs (AMD EPYC).", "rev-vdW-DF2 single point on a slab in our DFT code, with a search for lower electronic states, 3 runs (80 to 92 atoms): 50 to 694 s each on 16 vCPUs (AMD EPYC, Intel Xeon).", "r²SCAN+rVV10 single point on a slab in our DFT code, with a search for lower electronic states, 2 runs (80 to 92 atoms): 185 to 221 s each on 16 vCPUs (AMD EPYC).", "optB88-vdW single point on a slab in our DFT code, with a search for lower electronic states, 2 runs (80 to 92 atoms): 68 to 191 s each on 16 vCPUs (AMD EPYC, Intel Xeon).", "RPBE single point on a slab in our DFT code, with a search for lower electronic states, 2 runs (80 to 92 atoms): 51 to 60 s each on 16 vCPUs (AMD EPYC).", "searches for saddles and their ends with a learned potential, and not DFT (92 atoms): 27 s on one shared H100.", "rev-vdW-DF2 force constants of an adsorbate by finite differences in our DFT code, 2 runs (92 atoms): 766 to 1,283 s each on 16 vCPUs (AMD EPYC)."]}